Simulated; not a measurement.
{"formula": "Mg2Si", "space_group": "Fm-3m", "property": "sound speeds, the Debye temperature, and rough estimates of the thermal conductivity", "method": {"name": "Christoffel's equation for sound, starting from the crystal as relaxed in optB86b-vdW", "program": "VASP 6.6.1", "run_in": "optB86b-vdW", "by_quantity": ["Debye temperature, longitudinal speed of sound, transverse speed of sound: optB86b-vdW, from the elastic constants"], "in_general": "The elastic constants, from strained cells in the ground state's own method, give the speeds and the Debye temperature. Cahill's model gives the conductivity of a glass, and Slack's formula a rough one for the crystal, with no scattering calculated and the anharmonicity guessed from Poisson's ratio. In our test on 51 measured crystals, with r²SCAN's elastic constants, Slack's was typically off by a factor of 2.6, either way. The ground state's own program gives the stresses. Our own scripts fit the elastic constants to them, and apply the published formulas."}, "structure": {"cell": {"a": 6.341}, "sites": [["Mg", "8c", 0.25, 0.25, 0.25], ["Si", "4a", 0, 0, 0]], "relaxed_in": "optB86b-vdW", "starting_structure": "a measured one from the Crystallography Open Database"}, "values": {"longitudinal_sound_speed_of_a_polycrystal_in_km/s": 7.64, "shear_sound_speed_of_a_polycrystal_in_km/s": 4.82, "Debye_mean_of_the_sound_speeds_in_km/s": 5.31, "highest_sound_speed_in_any_direction_in_km/s": 7.66, "lowest_sound_speed_in_any_direction_in_km/s": 4.81, "acoustic_impedance_of_a_polycrystal_in_MRayl": 15.3, "Debye_temperature_from_the_elastic_constants_in_K": 570, "least_lattice_thermal_conductivity_at_300_K_by_Cahill's_model_in_W/(m_K)": 1.04, "lattice_thermal_conductivity_at_300_K_by_Slack's_formula_in_W/(m_K)": 51.1}, "notes_on_the_results": {"notes": ["Sound, from the elastic constants by VASP's optB86b-vdW: in a polycrystal 7.64 km/s lengthwise and 4.82 in shear, from a bulk modulus of 54.6 GPa, a shear modulus of 46.5 GPa and a density of 2.00 g/cm³. Its acoustic impedance is 15.3 MRayl.", "The three waves' speeds in km/s are 7.66, 4.81 and 4.81 along a. Over all directions they range from 4.81 to 7.66.", "Debye temperature: 570 K, from a mean speed of 5.31 km/s, which is over the single crystal's directions and weights the slowest waves most.", "Cahill's model gives 1.04 W/(m K) at 300 K for the conductivity that its lattice would have as a glass, which is roughly the least that it could have.", "Slack's formula gives 51 W/(m K) at 300 K, for 3 atoms in the primitive cell and a Grüneisen parameter of 1.17, which is only guessed from Poisson's ratio, 0.17. No scattering of phonons was calculated."]}, "run_times": {"this_calculation": ["The learned potential PET-OMat, finite-difference Hessian to precondition DFT's relaxation, 2 runs (3 atoms): 8 to 9 s each on 4 vCPUs (AMD EPYC).", "VASP, optB86b-vdW relaxation in a fixed cell for the elastic constants, 2 runs (3 atoms, 17×17×17 k-mesh, 2 steps): 1.7 to 3.3 min each on 16 vCPUs (AMD EPYC).", "Together these used 81 vCPU-minutes."]}}